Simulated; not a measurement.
{"formula": "Cs2WO4", "space_group": "C2/m", "property": "Bader charges", "method": {"name": "r²SCAN, with Bader's analysis of the density", "program": "our DFT code", "known_error": "In our tests on over 100 crystals, our DFT code's and VASP's mean charges of an element differed by 0.01 e in the median, and by about 0.3 e at most, in perchlorates, where our DFT code's match a calculation with all the electrons."}, "notes": ["A Bader charge is not an oxidation state: in a salt it's usually smaller, and in an alloy it also counts how the atoms share the space.", "Our own script averages the atoms' charges, and gives any maximum of the density on a bond between two like atoms of a non-metal or metalloid to those atoms.", "The values leave out spin–orbit coupling.", "The remaining notes are on the crystal's structure and ground state.", "In a wide-gap oxide of Ti, V, Nb, Ta, Mo or W, the gap in r²SCAN is typically 0 to 15% below the measured edge of absorption, by our tests."], "structure": {"cell": {"a": 13.524, "b": 6.516, "c": 8.245, "beta": 115.69}, "sites": [["Cs", "4i", 0.0118, 0, 0.242], ["Cs", "4i", 0.3415, 0, 0.2589], ["W", "4i", 0.3294, 0, 0.7819], ["O", "4i", 0.1862, 0, 0.6342], ["O", "4i", 0.4102, 0, 0.6589], ["O", "8j", 0.1411, 0.2761, 0.081]], "relaxed_in": "r²SCAN", "starting_structure": "a calculated one from the Materials Project"}, "values": {"mean_charges_e": {"Cs": 0.89, "W": 2.87, "O": -1.16}, "mean_basin_volumes_Å3": {"Cs": 35.8, "W": 12.3, "O": 19.8}}, "ground_state": {"method": "r²SCAN", "program": "our DFT code", "energy_above_hull_meV_per_atom": 0, "magnetic_order": "none"}, "run_times": {"this_property": ["Our DFT code, r²SCAN single point with Bader charges (14 atoms, 120 k-points): 32 s on 4 vCPUs (Intel Xeon)."]}}